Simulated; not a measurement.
{"material": "Cmcm ZrSi₂(021) on R-3c Zr₃O(10-11)", "family": "joints between two conductors", "design": {"substrate": "Zr3O", "film": "ZrSi2", "fit": 1}, "method": "One abrupt interface between two stoichiometric slabs in vacuum, at 0 K, with the film strained to the substrate. Indices are on the axes of each space group's standard setting. Each crystal was relaxed beforehand in r²SCAN+rVV10 in VASP. The learned potential PET-MAD ranked its faces and endings, and with D3 chose the arrangement, and but for magnetic metals and some other magnets set the film's thinning and inner displacements and each slab's far face, which DFT holds as they are. r²SCAN+rVV10 in our DFT code (PAW, 480 eV, dipole correction) relaxed up to 6 Å on each side of the interface, and the same atoms of each slab alone, for up to three pairs of endings. The values are those of the pair with the highest work of separation less the cost of its two cuts, which is the potential's less what the bare slabs gain in DFT.", "check_against_measurements": {"summary": "The works were compared with published values for 30 pairs. The 6 pairs of solid elements, whose values rest on estimated surface energies, were 0.27 J/m² off (root mean square), but the 24 of a metal on a carbide, nitride or boride, mostly measured as liquid drops and then raised by 28% (the median by which the solid metals' calculated surface energies exceed their liquids' measured surface tensions), were 1.3 J/m² too high on average, and their differences hardly beat predicting none (1.15 against 1.26 J/m²). The work functions of 41 faces, nearly all of elements, were 0.31 eV off, and 0.11 eV too low on average. Works between other compounds, and the distance, are unchecked. About a fifth of the library was added after this comparison: most of its magnets, ordered alloys and semimetals, every crystal of over 24 atoms, and those with Pr, Nd or a noble gas.", "properties": {"work of separation": {"bar": "missed, with an error in a change of 1.18 J/m², against a bar of 0.45 and 1.44 for predicting no change", "least_change_taken_as_resolved": "1.45 J/m²"}, "contact potential": {"bar": "missed, with an error in a change of 0.41 eV, against a bar of 0.30 and 0.82 for predicting no change", "least_change_taken_as_resolved": "0.45 eV"}}}, "warnings": ["Nothing tests how far the two crystals would react in time, or whether this interface could be grown. Other faces, endings or oxygen contents can give very different values."], "substrate": {"formula": "Zr3O", "space_group": "R-3c", "lattice_lengths_A": [5.644, 5.644, 15.541], "face": "(10-11)", "cells_in_the_ending": 1, "outer_planes_before_relaxing": "Zr, Zr at 0.7 Å, O at 1.2 Å, Zr at 1.6 Å", "on_the_relaxed_bare_face": "each element's outermost atom lies at a depth of 0.0 Å for Zr and 0.9 Å for O", "bare_work_function_eV": 3.19}, "film": {"formula": "ZrSi2", "space_group": "Cmcm", "lattice_lengths_A": [3.682, 14.811, 3.664], "face": "(021)", "cells_in_the_ending": 1, "outer_planes_before_relaxing": "Si, Si at 0.3 Å, Zr₂ at 1.2 Å, Si at 2.0 Å", "on_the_relaxed_bare_face": "each element's outermost atom lies at a depth of 0.0 Å for Si and 1.1 Å for Zr", "note": "The lattice lengths are the unstrained crystal's, and the bare levels the strained film's.", "bare_work_function_eV": 4.86}, "fit": "3 cells of ZrSi₂(021) on 3 of Zr₃O(10-11), with [3-12] along [2-31-1], in 91.9 Å² and 132 atoms; the film is strained by +2.5% and −1.7% in the plane and +0.2% along its normal", "values": {"work_of_separation_J_per_m2": 3.2, "shortest_distance_across_A": 2.58, "contact_potential_eV": 1.67}, "standard_errors": {}, "definitions": {"work_of_separation_J_per_m2": "The energy to part the interface into two relaxed slabs, with the film still strained.", "shortest_distance_across_A": "The shortest distance between an atom of the substrate and one of the film.", "contact_potential_eV": "The film's work function less the substrate's, on the bare faces that join."}, "search": ["the learned potential PET-MAD, with D3's dispersion, relaxed 48 placings of 3 pairs of endings, and has a work of separation of 3.45 J/m² for this one", "Zr₃O ends, before relaxing and in one cell of its face, in Zr, Zr at 0.7 Å, O at 1.2 Å, Zr at 1.6 Å", "ZrSi₂ ends, before relaxing and in one cell of its face, in Si, Si at 0.3 Å, Zr₂ at 1.2 Å, Si at 2.0 Å"], "other_endings": ["in the same DFT with Zr₃O ending in Zr, O at 0.4 Å, Zr at 0.9 Å, Zr at 1.6 Å, which ranks 0.16 J/m² behind: contact potential +1.76 eV and work of separation 3.06 J/m², with a bare work function of 3.11 eV for Zr₃O and Si–Zr nearest across (its joined cell's furthest atom, of O, moved 1.64 Å; less sure, for a rearranged joined cell and the start of a reaction or of mixing)", "in the same DFT with Zr₃O ending in O, Zr at 0.4 Å, Zr at 1.2 Å, Zr at 1.9 Å, which ranks 0.39 J/m² behind: contact potential +1.19 eV and work of separation 2.96 J/m², with a bare work function of 3.68 eV for Zr₃O and Si–O nearest across (its joined cell's furthest atom, of Si, moved 2.29 Å; less sure, for a rearranged joined cell and the start of a reaction or of mixing)"], "bonding": "shortest distance across 2.58 Å (Si–Zr, the film's atom first); contacts within 1.17 times their covalent radii and 0.7 Å of both atoms' shortest: Si–Zr 17.4 per nm² at 2.58–3.27 Å, Zr–Zr 5.4 per nm² at 2.95–3.99 Å", "structure": {"cell_A": [[-8.465, -5.43, 0.0], [8.465, -5.43, 0.0], [0.0, 0.0, 38.4]], "symbols": "Zr O Zr Zr Zr O Zr Zr Zr O Zr Zr Zr O Zr Zr Zr O Zr Zr Zr O Zr Zr Zr O Zr Zr Zr O Zr Zr Zr O Zr Zr Zr O Zr Zr Zr O Zr Zr Zr O Zr Zr Zr O Zr Zr Zr O Zr Zr Zr O Zr Zr Si Si Zr Zr Si Si Si Si Zr Zr Si Si Si Si Zr Zr Si Si Si Si Zr Zr Si Si Si Si Zr Zr Si Si Si Si Zr Zr Si Si Si Si Zr Zr Si Si Si Si Zr Zr Si Si Si Si Zr Zr Si Si Si Si Zr Zr Si Si Si Si Zr Zr Si Si Si Si Zr Zr Si Si", "substrate_atoms": 60, "positions_from_the_learned_potential_A": [[1.78, -5.3, 7.22], [5.62, -6.33, 7.44], [1.13, -2.17, 7.85], [-0.88, -4.68, 8.57], [-1.82, -1.77, 9.28], [0.03, -2.93, 9.7], [1.84, -4.15, 10.13], [3.72, -6.62, 10.86], [-0.96, -3.67, 11.62], [-2.82, -4.91, 12.03], [6.62, -6.15, 12.48], [-3.69, -3.15, 13.16], [3.79, -5.68, 13.97], [5.67, -6.89, 14.39], [-0.96, -2.71, 14.87], [0.92, -5.11, 15.5], [4.8, -7.69, 16.33], [0.09, -3.35, 16.63], [-1.37, -4.72, 17.69], [-0.9, -1.47, 17.91], [7.42, -5.3, 7.22], [-5.67, -6.33, 7.44], [-1.7, -7.6, 7.85], [4.76, -4.68, 8.57], [-4.64, -7.2, 9.28], [-2.79, -8.36, 9.7], [-0.98, -9.58, 10.13], [0.9, -1.19, 10.86], [4.68, -3.67, 11.62], [2.82, -4.91, 12.03], [-4.69, -6.14, 12.43], [1.91, -3.17, 13.18], [-7.52, -5.67, 13.99], [-5.65, -6.89, 14.36], [-3.76, -8.13, 14.67], [6.61, -5.16, 15.5], [1.96, -2.25, 16.34], [-2.67, -8.82, 16.51], [4.04, -4.71, 17.09], [-3.67, -7.03, 17.4], [-3.87, -5.3, 7.22], [-0.03, -6.33, 7.44], [3.95, -7.6, 7.85], [-6.52, -4.68, 8.57], [1.0, -7.2, 9.28], [2.86, -8.36, 9.7], [-3.8, -4.15, 10.13], [-1.92, -6.62, 10.86], [1.86, -9.1, 11.62], [-0.0, -10.34, 12.03], [0.95, -6.12, 12.46], [-0.89, -8.59, 13.14], [-1.89, -5.64, 14.01], [-0.01, -6.84, 14.35], [1.85, -8.12, 14.7], [-4.71, -5.12, 15.42], [-0.84, -7.64, 16.27], [2.91, -8.74, 16.46], [-6.99, -4.75, 17.31], [1.88, -7.08, 17.54], [-1.16, -3.1, 31.18], [2.8, -3.1, 30.73], [5.48, -6.72, 30.09], [0.69, -1.29, 29.95], [-4.98, -6.72, 29.24], [-1.34, -3.1, 28.87], [0.87, -3.1, 27.92], [4.39, -6.72, 27.5], [-1.32, -1.29, 26.83], [-6.05, -6.72, 26.58], [-3.29, -3.1, 25.9], [0.26, -3.1, 25.56], [2.48, -3.1, 24.59], [6.02, -6.72, 24.25], [0.33, -1.28, 23.56], [-4.41, -3.11, 23.3], [-1.63, -3.1, 22.66], [1.86, -3.09, 22.23], [4.1, -6.71, 21.31], [-0.79, -1.26, 20.94], [-6.46, -6.67, 20.15], [-2.74, -3.1, 20.14], [0.07, -3.18, 19.62], [3.6, -3.11, 19.08], [7.31, -4.91, 31.18], [-5.66, -4.91, 30.73], [-2.99, -8.53, 30.09], [0.69, -8.53, 29.95], [3.48, -8.53, 29.24], [7.13, -4.91, 28.87], [-7.59, -4.91, 27.92], [4.39, -3.1, 27.5], [-1.32, -8.53, 26.83], [2.41, -8.53, 26.58], [5.18, -4.91, 25.9], [0.26, -10.34, 25.56], [-5.99, -4.91, 24.59], [-2.44, -8.53, 24.25], [0.33, -8.53, 23.56], [4.04, -4.92, 23.33], [6.81, -4.91, 22.65], [-6.57, -4.91, 22.24], [4.07, -3.1, 21.37], [-0.79, -8.51, 20.99], [2.05, -8.54, 20.25], [5.67, -4.85, 20.13], [-0.09, -10.22, 19.43], [-4.42, -4.81, 18.75], [-1.16, -6.72, 31.18], [2.8, -6.72, 30.73], [-2.99, -4.91, 30.09], [0.69, -4.91, 29.95], [3.48, -4.91, 29.24], [-1.34, -6.72, 28.87], [0.87, -6.72, 27.92], [-4.08, -4.91, 27.5], [-1.32, -4.91, 26.83], [2.41, -4.91, 26.58], [-3.29, -6.72, 25.9], [0.26, -6.72, 25.56], [2.48, -6.72, 24.59], [-2.44, -4.91, 24.25], [0.34, -4.92, 23.57], [-4.43, -6.7, 23.31], [-1.65, -6.72, 22.68], [1.9, -6.73, 22.26], [-4.42, -4.9, 21.24], [-0.79, -4.97, 20.93], [2.02, -4.99, 20.21], [-2.8, -6.73, 20.2], [-0.15, -6.83, 19.26], [4.06, -6.71, 18.92]], "relaxed_positions_A": [[1.78, -5.3, 7.22], [5.62, -6.33, 7.44], [1.13, -2.17, 7.85], [-0.88, -4.68, 8.57], [-1.82, -1.77, 9.28], [0.03, -2.93, 9.7], [1.84, -4.15, 10.13], [3.72, -6.62, 10.86], [-0.96, -3.67, 11.62], [-2.82, -4.91, 12.03], [6.62, -6.14, 12.47], [-3.68, -3.16, 13.17], [3.79, -5.68, 13.96], [5.67, -6.89, 14.38], [-0.96, -2.7, 14.86], [0.92, -5.13, 15.52], [4.8, -7.67, 16.31], [0.07, -3.35, 16.63], [-1.46, -4.7, 17.58], [-0.95, -1.52, 17.91], [7.42, -5.3, 7.22], [-5.67, -6.33, 7.44], [-1.7, -7.6, 7.85], [4.76, -4.68, 8.57], [-4.64, -7.2, 9.28], [-2.79, -8.36, 9.7], [-0.98, -9.58, 10.13], [0.9, -1.19, 10.86], [4.68, -3.67, 11.62], [2.82, -4.91, 12.03], [-4.69, -6.13, 12.44], [1.93, -3.18, 13.2], [-7.51, -5.66, 13.98], [-5.64, -6.9, 14.37], [-3.76, -8.13, 14.68], [6.6, -5.15, 15.47], [1.95, -2.26, 16.35], [-2.69, -8.81, 16.54], [4.06, -4.71, 17.08], [-3.68, -7.01, 17.43], [-3.87, -5.3, 7.22], [-0.03, -6.33, 7.44], [3.95, -7.6, 7.85], [-6.52, -4.68, 8.57], [1.0, -7.2, 9.28], [2.86, -8.36, 9.7], [-3.8, -4.15, 10.13], [-1.92, -6.62, 10.86], [1.86, -9.1, 11.62], [0.0, -10.34, 12.03], [0.95, -6.12, 12.47], [-0.88, -8.6, 13.16], [-1.88, -5.64, 14.0], [-0.01, -6.87, 14.37], [1.84, -8.13, 14.71], [-4.7, -5.13, 15.43], [-0.85, -7.65, 16.29], [2.94, -8.74, 16.49], [-6.95, -4.76, 17.34], [1.9, -7.08, 17.54], [-1.16, -3.12, 31.24], [2.8, -3.12, 30.79], [5.48, -6.74, 30.15], [0.69, -1.31, 30.01], [-4.98, -6.74, 29.3], [-1.34, -3.11, 28.92], [0.87, -3.11, 27.97], [4.39, -6.73, 27.56], [-1.32, -1.3, 26.89], [-6.05, -6.73, 26.64], [-3.29, -3.12, 25.96], [0.26, -3.11, 25.62], [2.48, -3.11, 24.65], [6.02, -6.73, 24.31], [0.34, -1.3, 23.62], [-4.41, -3.12, 23.35], [-1.63, -3.12, 22.72], [1.86, -3.12, 22.29], [4.1, -6.72, 21.33], [-0.78, -1.28, 20.96], [-6.48, -6.7, 20.21], [-2.76, -3.12, 20.21], [0.03, -3.21, 19.65], [3.59, -3.12, 19.11], [7.31, -4.93, 31.24], [-5.66, -4.93, 30.79], [-2.99, -8.55, 30.15], [0.69, -8.55, 30.01], [3.48, -8.55, 29.3], [7.13, -4.92, 28.92], [-7.59, -4.92, 27.97], [4.39, -3.11, 27.56], [-1.32, -8.55, 26.89], [2.41, -8.54, 26.64], [5.18, -4.93, 25.96], [0.26, -10.35, 25.62], [-5.99, -4.92, 24.65], [-2.44, -8.54, 24.31], [0.34, -8.54, 23.62], [4.05, -4.93, 23.37], [6.82, -4.91, 22.69], [-6.55, -4.91, 22.29], [4.04, -3.11, 21.4], [-0.78, -8.51, 20.99], [2.07, -8.55, 20.26], [5.68, -4.85, 20.2], [-0.1, -10.25, 19.45], [-4.48, -4.82, 18.83], [-1.16, -6.74, 31.24], [2.8, -6.74, 30.79], [-2.99, -4.93, 30.15], [0.69, -4.93, 30.01], [3.48, -4.93, 29.3], [-1.34, -6.73, 28.92], [0.87, -6.73, 27.97], [-4.08, -4.92, 27.56], [-1.32, -4.92, 26.89], [2.41, -4.92, 26.64], [-3.29, -6.74, 25.96], [0.26, -6.73, 25.62], [2.48, -6.73, 24.65], [-2.44, -4.92, 24.31], [0.34, -4.93, 23.64], [-4.43, -6.72, 23.37], [-1.66, -6.74, 22.72], [1.93, -6.74, 22.31], [-4.42, -4.93, 21.29], [-0.79, -5.0, 20.98], [2.0, -4.98, 20.26], [-2.8, -6.75, 20.23], [-0.15, -6.79, 19.27], [4.11, -6.71, 18.93]], "largest_force_eV_per_A": 0.039}, "run_times": ["structure search with the learned potential PET-MAD and D3 (132 atoms): 217 s on 16 vCPUs (Intel Xeon).", "r²SCAN+rVV10 relaxation of a slab in our DFT code, 7 runs (60 to 132 atoms): 60 to 204 s each on 16 vCPUs (AMD EPYC, Intel Xeon).", "r²SCAN+rVV10 single point of a slab in our DFT code, 7 runs (60 to 132 atoms): 28 to 441 s each on 16 vCPUs (AMD EPYC, Intel Xeon)."]}